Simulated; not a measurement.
{"formula": "Ca5CuO6", "space_group": "C2/m", "property": "surface energy and band edges", "of": {"face": "(1 1 1)", "termination": "Ca2O2, with CaCuO2 at 1.07 Å beneath it as cut"}, "method": {"name": "r²SCAN on a slab, with HSE06 for the band edges that are marked so", "program": "dft", "known_error": "Magnets with a gap are untested, and on ten faces of other crystals ionisation energies were on average 0.8 eV too low in r²SCAN and 0.4 eV off in HSE06, and up to 1.7 and 1.1 too low."}, "notes": ["The slab was started in the crystal's magnetic order, and no other was tried at the face.", "The moments are sizes, for each element's outermost atoms, however deep those lie. Each is within a sphere whose radius is about 0.4 of its atom's shortest bond, so a change in that bond at the face changes the value by that alone.", "The cut breaks 20.4 Ca–O (2.35 to 2.41 Å) and 4.1 Cu–O (2.41 Å) bonds per nm², for the two new faces together.", "The slab's atoms weren't shaken in DFT, so any distortion that orders the orbitals at the face may have been missed. In our tests with a U on six faces whose ions have a choice of orbitals, shaking lowered two surface energies, by 12 and 23%.", "The slab is bare and stoichiometric. A learned potential (PET-OMat) chose its cut and starting positions, from which r²SCAN relaxed it, with its middle held. A reconstruction may have been missed.", "The remaining notes are on the crystal's structure and ground state.", "r²SCAN can choose the wrong magnetic order, or give one to a crystal that really has none."], "caution": "The crystal's structure or ground state is in some doubt; see the notes after the results.", "structure": {"cell": {"a": 5.713, "b": 10.109, "c": 5.704, "beta": 107.64}, "sites": [["Ca", "2a", 0, 0, 0], ["Ca", "4g", 0, 0.3359, 0], ["Ca", "4h", 0, 0.1698, 0.5], ["Cu", "2d", 0, 0.5, 0.5], ["O", "4i", 0.2747, 0, 0.7223], ["O", "8j", 0.2428, 0.1662, 0.2427]], "relaxed_in": "r²SCAN", "starting_structure": "a calculated one from the Alexandria database", "slab": {"atoms": 144, "thickness_A": 19.2, "surface_cell": {"a": 8.72, "b": 11.61, "gamma": 75.8}}}, "values": {"surface_energy_J_per_m2": 0.88, "ionisation_energy_eV": 3.38, "electron_affinity_eV": 2.48, "ionisation_energy_hse06_eV": 4.48, "electron_affinity_hse06_eV": 1.47, "gap_at_face_eV": 0.9, "tensile_surface_stress_averaged_over_directions_N_per_m": 1.5, "outer_atoms_move_out_from_slab_middle_A": {"O": {"least": -0.2, "greatest": 0.01}, "Ca": 0.05}, "moment_within_spheres_of_topmost_atoms_μB": {"Cu": 0.61}, "their_moment_within_spheres_in_the_crystal_μB": {"Cu": 0.64}}, "ground_state": {"method": "r²SCAN", "program": "dft", "energy_above_hull_meV_per_atom": 94, "magnetic_order": "antiferromagnetic", "kind_of_order_is_decided_in_this_method": false}, "notes_on_the_results": {"notes": ["The remaining notes are on the crystal's structure and ground state.", "The magnetic order is undecided, since the lowest states are too close to rank with confidence.", "The gap depends on the order: in r²SCAN and on the same k-points, another state, with a net moment of 1.0 μB per formula unit, has a gap that is 0.10 eV narrower.", "Without a U, the gap in r²SCAN of a compound with moments on an open d shell can be several times too narrow."]}, "run_times": {"this_property": ["The learned potential PET-OMat, first guess at the structure, which DFT may not use (24 atoms): 10 s on 4 vCPUs (AMD EPYC).", "The learned potential PET-OMat, screening and relaxations of candidate slabs, 5 runs: from 10 s (at most 96 atoms) to 7.5 min (at most 96 atoms, 11 faces) on 16 vCPUs (AMD EPYC), summing to 15 min.", "r²SCAN relaxation in a fixed cell, 6 runs (6 k-points, spin-polarised, cell with vacuum): from 93 s (96 atoms, 5 steps) to 8.6 min (192 atoms, 7 steps) on 16 vCPUs (AMD EPYC), summing to 24 min.", "r²SCAN single point, 12 runs (spin-polarised): from 19 s (24 atoms, 135 k-points) to 7.0 min (192 atoms, 8 k-points, cell with vacuum) on 16 vCPUs (AMD EPYC), summing to 26 min.", "r²SCAN single point with band energies, 4 runs (spin-polarised): from 14 s (24 atoms, 75 k-points, bands at 1 k-point) to 13 min (192 atoms, 8 k-points, bands at 17 k-points, cell with vacuum) on 16 vCPUs (AMD EPYC), summing to 31 min.", "r²SCAN single point with band energies (24 atoms, 24 k-points, bands at 1 k-point, spin-polarised): 26 s on 4 vCPUs (AMD EPYC).", "HSE06 single point, 4 runs (spin-polarised): from 32 s (24 atoms, 24 k-points) to 14 min (120 atoms, 4 k-points, cell with vacuum) on 16 vCPUs (AMD EPYC), summing to 37 min.", "Together these used 35 vCPU-hours.", "These runs were for 3 cuts of its faces together."]}}